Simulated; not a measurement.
{"formula": "HfTaMo", "space_group": "Amm2", "property": "plasma frequency and Fermi velocity", "method": {"name": "r²SCAN", "program": "The DFT code and BoltzTraP2 26.3.1", "known_error": "In our tests on 28 metals, its plasma frequencies missed the measured ones by 13% in the median and were mostly too high, most of all in the magnets Fe and FeSn, at 1.7 and 2.6 times the measured."}, "notes": ["BoltzTraP2 interpolated the bands from 3017 irreducible k-points. The sums over the Fermi surface are at 300 K, without spin–orbit coupling. The plasma frequency is Drude's, unscreened. All electrons are taken to have one mean free path λ, which isn't calculated. Correlations that make electrons heavier are left out."], "structure": {"cell": {"a": 8.884, "b": 5.495, "c": 9.251}, "sites": [["Hf", "4c", 0.1928, 0, 0], ["Hf", "4c", 0.317, 0, 0.3337], ["Ta", "4c", 0.2555, 0, 0.665], ["Ta", "4d", 0, 0.2449, 0.254], ["Mo", "2a", 0, 0, 0.5003], ["Mo", "2b", 0.5, 0, 0.8374], ["Mo", "4e", 0.5, 0.2413, 0.0807]], "relaxed_in": "r²SCAN", "starting_structure": "a calculated one from the Alexandria database"}, "values": {"plasma_frequency_eV": 3.69, "rms_fermi_velocity_1e5_m_per_s": 3.28, "resistivity_times_mean_free_path_1e-16_ohm_m2": 13.2, "lowest_plasma_frequency_eV": 1.84, "highest_plasma_frequency_eV": 4.34, "resistivity_times_mean_free_path_along_best_axis_1e-16_ohm_m2": 9.67, "resistivity_times_mean_free_path_along_worst_axis_1e-16_ohm_m2": 47.7}, "ground_state": {"method": "r²SCAN", "program": "dft", "energy_above_hull_meV_per_atom": 46, "magnetic_order": "none"}, "notes_on_the_results": {"notes": ["The plasma frequency is 4.34 eV along c, 4.31 along b and 1.84 along a, with a root mean square of 3.69. On their own k-mesh, these sums have 0.91 states per eV and atom at the Fermi level.", "The resistivity times λ is 9.67 × 10⁻¹⁶ Ω m² along b, 9.68 along c and 47.7 along a, with a harmonic mean of 13.2.", "The remaining notes are on the crystal's structure and ground state.", "Another structure of this formula, one from Alexandria in space group Imma, lies 32 meV per atom below the crystal."]}, "run_times": {"this_property": ["r²SCAN single point with band energies, 11 runs (12 atoms, 180 k-points): from 24 s (bands at 70 k-points) to 3.0 min (bands at 1,006 k-points) on 16 vCPUs, summing to 16 min.", "BoltzTraP2, band interpolation and Boltzmann transport, 5 runs (12 atoms, 13 bands): from 5 s (70 irreducible k-points) to 55 s (3,017 irreducible k-points) on 4 vCPUs (AMD EPYC), summing to 79 s.", "Together these used 4.3 vCPU-hours."]}}